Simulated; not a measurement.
{"formula": "TaRh2Cu", "space_group": "P4/mmm", "property": "orbital make-up of the electronic states", "method": {"name": "r²SCAN, with Löwdin's projections of the states", "program": "our DFT code", "known_error": "In our tests on 61 crystals, our DFT code and VASP agreed within 0.05 eV on a centre and 1 point on a share nine times in ten, but another choice of orbitals often changes a share by 10 to 60% of itself, and typically moves a centre by 0.1 eV, or by 0.3 for an early metal's d and 0.7 for a metal's p."}, "notes": ["Our DFT code projects the states on free atoms' orbitals, made orthogonal by Löwdin's method, and our own script averages over energy, so counts and shares are approximate.", "A shell's centre is the mean energy of the middle 80% of its filled states, over all its element's atoms, and its marks are the means around their 10% and 90% points. Its count includes its share of the bonds, so a formally empty shell has one too.", "Energies are from the Fermi level, and states are counted down to −12 eV, or −17 for Ta 5d. A shell may have gaps between its marks, so its centre is a mean and needn't be a level. Weight in a distant band can pull a mark far out, and the centre too.", "Densities of states are of both spins, and are converged to about 5%, except beside narrow peaks and in dips. Those at the Fermi level are averaged over about 0.1 eV, so beside a steep edge they take in its tail.", "The rest of the states lies in shells that aren't named, such as most elements' outer s, or in no orbital, as between the atoms. Most metals' empty p shells aren't projected on, so their neighbours' counts and shares take in part of that weight.", "These states are calculated without spin–orbit coupling, which would split Ta 5d."], "structure": {"cell": {"a": 3.987, "c": 3.523}, "sites": [["Ta", "1a", 0, 0, 0], ["Rh", "2e", 0, 0.5, 0.5], ["Cu", "1c", 0.5, 0.5, 0]], "relaxed_in": "r²SCAN", "starting_structure": "a calculated one from the Open Quantum Materials Database"}, "values": {"filled_shells": {"Ta 5d": {"electrons_per_atom": 3.8, "centre_eV": -4.01, "lower_mark_eV": -6.0, "upper_mark_eV": -1.5}, "Rh 4d": {"electrons_per_atom": 8.3, "centre_eV": -3.44, "lower_mark_eV": -5.6, "upper_mark_eV": -1.3}, "Cu 3d": {"electrons_per_atom": 9.7, "centre_eV": -3.41, "lower_mark_eV": -5.0, "upper_mark_eV": -2.0}}, "states_at_the_fermi_level_per_eV_per_atom": 0.14, "mean_states_per_eV_per_atom_in_ranges_from_the_fermi_level": {"−1.5 to 0 eV": 0.57, "−0.3 to 0 eV": 0.13, "0 to 0.3 eV": 0.19, "0 to 1.5 eV": 0.93}, "shares_at_the_fermi_level_percent": {"Ta 5d": 38, "Rh 4d": 35, "Cu 3d": 8, "the rest": 19}, "states_at_the_fermi_level_per_eV_per_atom_of_its_element": {"Ta 5d": 0.22, "Rh 4d": 0.1, "Cu 3d": 0.045}}, "ground_state": {"method": "r²SCAN", "program": "our DFT code", "energy_above_hull_meV_per_atom": 0, "magnetic_order": "none"}, "notes_on_the_results": {"notes": ["Within 1.5 eV of the Fermi level the density of states, per eV and atom and averaged over about 0.1 eV, is highest (1.60) at the upper end of that range. Within 1.5 eV of the Fermi level it is lowest (0.12) at −0.25 eV."]}, "run_times": {"this_property": ["Our DFT code, r²SCAN single point with density of states (4 atoms, 810 k-points, 5,491-point k-mesh for the density of states): 24 s on 4 vCPUs (AMD EPYC)."]}}